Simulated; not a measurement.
{"formula": "Rb2PrSmSe4", "space_group": "P2/m", "property": "refractive index and optical absorption", "method": {"name": "r²SCAN+rVV10 by independent particles, moved to HSE06's gap, without excitons, local fields, phonons or spin–orbit coupling", "program": "our DFT code", "known_error": "We have no test with 4f electrons held in the core, and in our tests on 54 other crystals with direct gaps over 1.2 eV, it missed the refractive index measured below the gap by 3% on average."}, "notes": ["The 4f electrons of Pr and Sm are held in the core, so every transition from or to them is missing, and the real crystal can absorb light below these onsets.", "The onsets share the error of HSE06's gap. In our tests on six semiconductors with 4f electrons in the core, HSE06's gap was narrower than the measured one, mostly an edge of absorption, by 0.35 eV on average and by up to 0.6.", "The remaining notes are on the crystal's structure and ground state.", "Pr and Sm are calculated as trivalent, with their 4f electrons held in the core, so those moments and levels are left out. Their PAW files are pslibrary's, regenerated with an added f projector that was set by agreement with VASP.", "Sm's empty 4f level may really lie below the conduction band, and narrow the gap.", "The gap in r²SCAN+rVV10 is usually too narrow, unless a real 4f level lies inside it."], "structure": {"cell": {"a": 7.49, "b": 4.323, "c": 8.297, "beta": 107.5}, "sites": [["Rb", "1a", 0, 0, 0], ["Rb", "1e", 0.5, 0.5, 0], ["Pr", "1f", 0, 0.5, 0.5], ["Sm", "1g", 0.5, 0, 0.5], ["Se", "2m", 0.2395, 0, 0.7043], ["Se", "2n", 0.2706, 0.5, 0.2979]], "relaxed_in": "r²SCAN+rVV10", "starting_structure": "a calculated one from the Alexandria database"}, "values": {"refractive_index_at_long_wavelengths": 2.28, "electronic_permittivity": 5.2, "refractive_index_at_589_nm": 2.44, "refractive_index_at_589_nm_by_polarisation": {"perpendicular to the ab plane": 2.32, "along b": 2.5, "along a": 2.5}, "birefringence_at_long_wavelengths": 0.125, "birefringence_at_589_nm": 0.176, "abbe_number": null, "onset_of_direct_absorption_at_1_per_μm_eV": 3.18, "onset_above_band_gap_eV": 0.54, "onset_of_direct_absorption_at_10_per_μm_eV": 3.31, "direct_absorption_at_589_nm_per_μm": 0, "efficiency_of_an_ideal_solar_cell_0.5_μm_thick_by_direct_absorption_percent": 2.6}, "ground_state": {"method": "r²SCAN+rVV10", "program": "our DFT code", "energy_above_hull_meV_per_atom": 2, "magnetic_order_without_4f_moments": "none"}, "notes_on_the_results": {"notes": ["Every transition is moved up by 0.48 eV, which makes the least direct gap 2.65 eV, as in HSE06. That is also its band gap, to within 0.02 eV.", "The transition across r²SCAN+rVV10's least direct gap, at Γ, is forbidden or nearly so: its Kane energy 2|p|²/m is under 0.01 eV. The first transition at that point whose mean Kane energy is 1 eV or more lies 0.59 eV higher.", "Direct absorption that is under 1 per μm, but can still matter in a thick piece, begins at the least direct gap of 2.65 eV.", "The polarisations' onsets lie close together: their spread, from where one reaches 1 per μm to where all do, is 0.07 eV.", "Up to 10 eV, the mean ε₂, smoothed by 0.1 eV, has peaks of 7.9 at 3.9 eV and 8.8 at 6.6 eV.", "The mean index rises by 0.1533 from 656 to 486 nm, for an Abbe number of 9.4, which doesn't count, since the crystal absorbs at or near those wavelengths.", "Sunlight (AM1.5G) offers 4.6 mA/cm² above the band gap of 2.64 eV, of which a film 500 nm thick on a mirror, with no reflection at its front, absorbs 1.2. With only the radiative loss of a perfect absorber with that gap, a film's efficiency would be 2.6%."]}, "run_times": {"this_property": ["Our DFT code, HSE06 single point with band energies (8 atoms, 48 k-points, bands at 4 k-points): 1.9 min on 16 vCPUs (Intel Xeon).", "Our DFT code, r²SCAN+rVV10 single point with independent-particle optics (8 atoms, 72 k-points, 36-point k-mesh for the optics, 107 bands, k·p interpolation between the k-points): 2.4 min on 4 vCPUs (Intel Xeon).", "Our DFT code, r²SCAN+rVV10 single point with independent-particle optics (8 atoms, 72 k-points, 1 k-point for the optics, 27 empty bands): 50 s on 4 vCPUs (Intel Xeon).", "Together these used 43 vCPU-minutes."]}}